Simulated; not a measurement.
{"formula": "NiIr3", "space_group": "R-3m", "property": "magnetic ground state among collinear orders", "method": {"name": "r²SCAN", "program": "dft", "known_error": "On metals of V to Ni other than oxides and halides in our tests, it told rightly whether a magnet has a net moment or is an antiferromagnet in 82 of 96, made strong magnets' net moments 14% too large on average, and gave moments to 13 of 22 that have no magnetic order. Its competing phases and elements may have used any of our builds. Put on one zero, their energies agreed within 0.13 meV per atom in nine of ten, but about one magnetic run in fifty ended in another state."}, "notes": ["The moments are spins alone, and a site's is that within a sphere whose radius is about 0.4 of its atom's shortest bond.", "A label such as Ir1 counts that element's sites, in the structure's order.", "The values with spin–orbit coupling rest on a further run, with no atom moved and the spins started along c. All the others leave it out.", "Moments that are too large can reverse the polarisation's sign, as they do in iron.", "In our tests r²SCAN made most magnetic metals' net moments too large, a few by over half. A weak moment can be several times too large, and even a large one may not be real."], "caution": "Some of these results are doubtful; see the notes after them.", "values": {"magnetic_order": "ferromagnetic", "kind_of_order_is_decided_in_this_method": false, "net_moment_μB_per_formula_unit": 0.75, "magnetisation_T": 0.16, "site_moments_μB": {"Ni": 0.67, "Ir1": -0.04, "Ir2": 0.08}, "spin_polarisation_at_fermi_level_percent": -23, "with_spin_orbit": {"sizes_of_spin_moments_μB": {"Ni": 0.64}, "net_spin_moment_μB_per_formula_unit": 0.73}, "without_it_on_the_same_k_points": {"sizes_of_spin_moments_μB": {"Ni": 0.67}, "net_spin_moment_μB_per_formula_unit": 0.76}, "list_of_orders": [{"order": "parallel spins", "energy_meV_per_magnetic_atom": 0}, {"order": "spins opposed in none of the Ni–Ni pairs at 2.69 Å and all at 8.72 Å", "energy_meV_per_magnetic_atom": 8.0}, {"order": "spins opposed in 2/3 of the Ni–Ni pairs at 2.69 Å and 2/3 at 8.72 Å", "energy_meV_per_magnetic_atom": 16.8}, {"order": "spins opposed in 1/3 of the Ni–Ni pairs at 2.69 Å and 5/6 at 8.72 Å (0.5 μB on Ni)", "energy_meV_per_magnetic_atom": 17.9}]}, "structure": {"cell": {"a": 2.693, "c": 25.709}, "sites": [["Ni", "3a", 0, 0, 0], ["Ir", "3b", 0, 0, 0.5], ["Ir", "6c", 0, 0, 0.2533]], "relaxed_in": "r²SCAN", "starting_structure": "a calculated one from the Alexandria database"}, "ground_state": {"method": "r²SCAN", "program": "dft", "energy_above_hull_meV_per_atom": 32}, "notes_on_the_results": {"notes": ["By their coarse meshes of k-points, the list's energies can be several meV off.", "The polarisation is averaged over about 0.1 eV, and is negative since it favours the minority spin.", "Another structure of this formula, one from the Materials Project in space group I4/mmm, lies 14 meV per atom below the crystal.", "The magnetic order is undecided, since the lowest states are too close to rank with confidence. One of them has opposed spins and no net moment, and the values are for another.", "This is the lowest state found from eight collinear starts. The list's distances and energies, per Ni, are from rougher runs with fewer k-points, on the structure relaxed from parallel spins. With the two compared states relaxed and with the full k-points, the best other state lies 3.9 meV per Ni higher. The list leaves out further states, from +18.2 up."]}}